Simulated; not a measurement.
{"formula": "W2MoSe2S4", "space_group": "P3m1", "property": "band gap", "method": {"name": "HSE06, without phonons or spin–orbit coupling, but for the values that name the coupling", "program": "dft", "known_error": "In our tests on 150 semiconductors to which it gave 1 to 4 eV, HSE06 missed the measured gap by 0.3 eV on average, and was up to about 1 eV too narrow in ionic ones."}, "notes": ["The change that spin–orbit coupling makes to the gap is from HSE06 made self-consistent with it.", "In our tests on 16 gaps under 4 eV, HSE06 with the coupling was 0.2 eV narrower than measured on average, and it can be 1 eV narrower in an ionic crystal."], "caution": "The crystal's structure or ground state is in some doubt; see the notes after the results.", "values": {"band_gap_eV": 1.0, "gap_type": "direct", "valence_top_at": "H", "conduction_bottom_at": "H", "least_direct_gap_eV": 1.0, "band_gap_with_spin_orbit_eV": 0.71, "least_direct_gap_with_spin_orbit_eV": 0.71}, "structure": {"cell": {"a": 3.212, "c": 19.625}, "sites": [["W", "1a", 0, 0, 0], ["W", "1a", 0, 0, 0.3575], ["Mo", "1b", "1/3", "2/3", 0.6734], ["Se", "1b", "1/3", "2/3", 0.0865], ["Se", "1b", "1/3", "2/3", 0.9135], ["S", "1a", 0, 0, 0.5948], ["S", "1a", 0, 0, 0.752], ["S", "1b", "1/3", "2/3", 0.2786], ["S", "1b", "1/3", "2/3", 0.4364]], "relaxed_in": "r²SCAN+rVV10", "starting_structure": "a calculated one from the Alexandria database"}, "ground_state": {"method": "r²SCAN+rVV10", "program": "dft", "energy_above_hull_meV_per_atom": 41, "band_gap_eV": 0.75, "band_gap_with_spin_orbit_eV": 0.52, "magnetic_order": "none"}, "notes_on_the_results": {"notes": ["The conduction bands are as low at K, to within 0.01 eV.", "The remaining notes are on the crystal's structure and ground state.", "Another structure of this formula, one from the Materials Project in space group P-6m2, lies 6 meV per atom below the crystal."]}, "run_times": {"this_property": ["HSE06 single point with band energies, 2 runs (9 atoms): 17 s (25 k-points, bands at 2 k-points) and 48 s (144 k-points, bands at 3 k-points) on 16 vCPUs (AMD EPYC).", "HSE06 single point (9 atoms, 144 k-points): 21 s on 16 vCPUs (AMD EPYC).", "HSE06+SOC single point with band energies (9 atoms, 25 k-points, bands at 2 k-points): 2.2 min on 16 vCPUs (AMD EPYC).", "Together these used 58 vCPU-minutes."]}}